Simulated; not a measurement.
{"formula": "LuGaSe2", "space_group": "R-3m", "property": "orbital make-up of the electronic states", "method": {"name": "r²SCAN+rVV10, with Löwdin's projections of the states", "program": "our DFT code", "known_error": "In our tests on 61 crystals, our DFT code and VASP agreed within 0.05 eV on a centre and 1 point on a share nine times in ten, but another choice of orbitals often changes a share by 10 to 60% of itself, and typically moves a centre by 0.1 eV, or by 0.3 for an early metal's d and 0.7 for a metal's p."}, "notes": ["Our DFT code projects the states on free atoms' orbitals, made orthogonal by Löwdin's method, and our own script averages over energy, so counts and shares are approximate.", "A shell's centre is the mean energy of the middle 80% of its filled states, over all its element's atoms, and its marks are the means around their 10% and 90% points. Its count includes its share of the bonds, so a formally empty shell has one too.", "Energies are from the valence-band top, and states are counted down to −12 eV, or −17 for Lu 5d, Ga 4s, Ga 4p and Se 4p. A shell may have gaps between its marks, so its centre is a mean and needn't be a level. Weight in a distant band can pull a mark far out, and the centre too.", "The shares of the highest filled and the lowest empty state are means over any states that are degenerate with them. Those within 0.3 eV can differ, since a flatter band nearby can outweigh that state.", "The rest of the states lies in shells that aren't named, such as most elements' outer s, or in no orbital, as between the atoms. Most metals' empty p shells aren't projected on, so their neighbours' counts and shares take in part of that weight.", "The d shell of Lu is wide enough to take in part of the neighbours' states, so its weight in the filled states can be too high.", "r²SCAN puts Lu's filled 4f levels too high, so their centre is too shallow.", "These states are calculated without spin–orbit coupling, which would split Lu 4f and Se 4p."], "caution": "The crystal's structure or ground state is in some doubt; see the notes after the results.", "structure": {"cell": {"a": 4.003, "c": 21.603}, "sites": [["Lu", "3a", 0, 0, 0], ["Ga", "3b", 0, 0, 0.5], ["Se", "6c", 0, 0, 0.2597]], "relaxed_in": "r²SCAN+rVV10", "starting_structure": "a calculated one from the Alexandria database"}, "values": {"filled_shells": {"Lu 5d": {"electrons_per_atom": 1.9, "centre_eV": null, "lower_mark_eV": null, "upper_mark_eV": -2.1}, "Lu 4f": {"electrons_per_atom": 14.0, "centre_eV": -5.88, "lower_mark_eV": -5.9, "upper_mark_eV": -5.8}, "Ga 4s": {"electrons_per_atom": 1.9, "centre_eV": -4.64, "lower_mark_eV": -6.9, "upper_mark_eV": -1.6}, "Ga 4p": {"electrons_per_atom": 1.0, "centre_eV": null, "lower_mark_eV": null, "upper_mark_eV": -3.1}, "Se 4p": {"electrons_per_atom": 4.6, "centre_eV": -3.8, "lower_mark_eV": -5.9, "upper_mark_eV": -2.2}}, "shares_within_0.3_eV_of_the_valence_band_top_percent": {"Se 4p": 61, "Ga 4s": 32, "Lu 5d": 2, "Ga 4p": 1, "the rest": 3}, "shares_within_0.3_eV_of_the_conduction_band_bottom_percent": {"Lu 5d": 75, "Se 4p": 9, "Ga 4p": 3, "the rest": 13}, "shares_of_the_highest_filled_state_percent": {"Se 4p": 64, "Ga 4s": 33, "the rest": 2}, "shares_of_the_lowest_empty_state_percent": {"Lu 5d": 78, "Se 4p": 9, "the rest": 13}}, "ground_state": {"method": "r²SCAN+rVV10", "program": "our DFT code", "energy_above_hull_meV_per_atom": 134, "magnetic_order": "none"}, "notes_on_the_results": {"notes": ["Part of Lu 5d lies far down, among the s bands, which pull its lower mark down to −13.8 eV, and can pull its centre too, which comes out at −5.03 eV, so neither is given as a value.", "Part of Ga 4p lies far down, among the s bands, which pull its lower mark down to −13.9 eV, and can pull its centre too, which comes out at −5.90 eV, so neither is given as a value.", "The remaining notes are on the crystal's structure and ground state.", "At its size, the gap in r²SCAN+rVV10 is typically 20 to 40% too narrow, by our tests, and can be under half the real one."]}, "run_times": {"this_property": ["Our DFT code, r²SCAN+rVV10 single point with density of states (4 atoms, 9×9×9 k-mesh, 16×16×16 k-mesh for the density of states): 21 s on 16 vCPUs (Intel Xeon)."]}}